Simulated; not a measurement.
{"formula": "MoMn5Co6", "space_group": "Immm", "property": "magnetic ground state among collinear orders", "method": {"name": "r²SCAN", "program": "dft", "known_error": "On metals of V to Ni other than oxides and halides in our tests, it told rightly whether a magnet has a net moment or is an antiferromagnet in 82 of 96, made strong magnets' net moments 14% too large on average, and gave moments to 13 of 22 that have no magnetic order. Its competing phases and elements may have used any of our builds. Put on one zero, their energies agreed within 0.13 meV per atom in nine of ten, but about one magnetic run in fifty ended in another state."}, "notes": ["The moments are spins alone, and a site's is that within a sphere whose radius is about 0.4 of its atom's shortest bond.", "A label such as Mn1 counts that element's sites, in the structure's order.", "The polarisation is averaged over about 0.1 eV.", "Moments that are too large can reverse the polarisation's sign, as they do in iron.", "r²SCAN puts the magnetic metals Cr, Fe and Co too low in energy beside many of their compounds, so one that has been made can seem unstable, most of all where that element is among its competing phases.", "In our tests r²SCAN made most magnetic metals' net moments too large, a few by over half. A weak moment can be several times too large, and even a large one may not be real.", "r²SCAN's large moments on Mn made several metals' volumes over 5% too large in our tests."], "caution": "Some of these results are doubtful; see the notes after them.", "structure": {"cell": {"a": 4.075, "b": 5.784, "c": 12.215}, "sites": [["Mo", "2a", 0, 0, 0], ["Mn", "2d", 0.5, 0, 0.5], ["Mn", "4i", 0, 0, 0.3328], ["Mn", "4j", 0.5, 0, 0.1692], ["Co", "4h", 0, 0.2506, 0.5], ["Co", "8l", 0, 0.2491, 0.1656]], "relaxed_in": "r²SCAN", "starting_structure": "a calculated one from the Alexandria database"}, "values": {"magnetic_order": "ferromagnetic", "kind_of_order_is_decided_in_this_method": true, "net_moment_μB_per_formula_unit": 23.23, "magnetisation_T": 1.88, "site_moments_μB": {"Mo": -0.36, "Mn1": 3.28, "Mn2": 3.29, "Mn3": 3.24, "Co1": 1.39, "Co2": 1.32}, "spin_polarisation_at_fermi_level_percent": 76, "list_of_orders": [{"order": "parallel spins", "energy_meV_per_magnetic_atom": 0}, {"order": "spins opposed in none of the Co2–Mn1 pairs at 2.49 Å, 1/3 of the Co2–Mn3 pairs at 2.49 Å and none of the Co1–Mn1 pairs at 2.50 Å", "energy_meV_per_magnetic_atom": 85}, {"order": "spins opposed in all of the Co2–Mn1 pairs at 2.49 Å, none of the Co2–Mn3 pairs at 2.49 Å and all of the Co1–Mn1 pairs at 2.50 Å", "energy_meV_per_magnetic_atom": 99}]}, "ground_state": {"method": "r²SCAN", "program": "dft", "energy_above_hull_meV_per_atom": 35}, "notes_on_the_results": {"notes": ["By their coarse meshes of k-points, the list's energies can be several meV off.", "The opposed moments on Mo are too small to count in the order's name, and over 0.5 μB they would make it ferrimagnetic.", "This is the lowest state found from 35 collinear starts. The list's distances and energies, per Mn or Co atom, are from rougher runs with fewer k-points, on the structure relaxed from parallel spins. With the two compared states relaxed and with the full k-points, the best other state lies 71 meV per Mn or Co atom higher. The list leaves out further states, from +113 up."]}}